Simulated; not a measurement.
{"formula": "K2MgThTe4", "space_group": "P2/m", "property": "relaxed structure and formation energy", "method": {"name": "r²SCAN+rVV10", "program": "our DFT code"}, "notes": ["A learned potential took the relaxation's first steps, and DFT finished it. No distortion of lower symmetry was looked for, except any that an order of spins or orbitals brings, so the crystal may be unstable against one.", "The values with spin–orbit coupling rest on a further run, with no atom moved. All the others leave it out. In our tests on ThN and ThTe, the coupling raised the formation energy by 0.01 eV per atom in our DFT code, but by 0.06 and 0.03 in VASP.", "The hull is built from a list of measured and predicted phases of these elements, in the same method. Most of those were relaxed by a learned potential and then loosely by DFT, which in a few left the potential's cell as it was.", "In our tests the cohesive energies of Th to Cm missed by up to 1 eV per atom.", "A label such as K1 counts that element's sites, in the structure's order.", "The formation energy is relative to bcc K, hcp Mg, fcc Th and trigonal Te.", "Our list of phases has no other structure of this formula, so none was compared.", "Thorium has no stable isotope, so this crystal is radioactive.", "The gap in r²SCAN+rVV10 is typically 20 to 30% too narrow, by our tests.", "With spin–orbit coupling a gap in r²SCAN+rVV10 is usually too narrow, so it needn't be nearer the real one than the gap without."], "values": {"formation_energy_eV_per_atom": -1.329, "energy_above_hull_meV_per_atom": 31, "cohesive_energy_eV_per_atom": 3.83, "band_gap_eV": 1.56, "gap_is_direct": true, "least_direct_gap_eV": 1.56, "density_g_per_cm3": 4.99, "volume_Å3_per_atom": 35.14, "magnetic_order": "none", "formation_energy_with_spin_orbit_eV_per_atom": -1.325, "band_gap_with_spin_orbit_eV": 1.39, "least_direct_gap_with_spin_orbit_eV": 1.39, "dimensions_of_bonding": 3, "is_polar": false, "nearest_neighbours_Å": {"Mg–Te": 3.04, "Th–Te": 3.11, "K–Te": 3.44}, "neighbours": {"K1": "6 Te (4 at 3.44 and 2 at 3.49 Å) [KTe₆ octahedron, angles 78 to 102°]", "K2": "6 Te (2 at 3.49 and 4 at 3.55 Å) [KTe₆ octahedron, angles 79 to 101°]", "Mg": "6 Te (4 at 3.04 and 2 at 3.10 Å) [MgTe₆ octahedron, angles 84 to 96°]", "Th": "6 Te (2 at 3.11 and 4 at 3.14 Å) [ThTe₆ octahedron, angles 87 to 93°]", "Te1": "2 Mg at 3.04 Å, 1 Th at 3.11 Å and 3 K (1 at 3.49 and 2 at 3.55 Å)", "Te2": "1 Mg at 3.10 Å, 2 Th at 3.14 Å and 3 K (2 at 3.44 and 1 at 3.49 Å)"}, "lowest_mixture_of_other_formulas": [{"formula": "K2ThTe3", "space_group": "C2/m", "share_of_atoms": 0.75, "formation_energy_eV_per_atom": -1.471, "structure_is_by_analogy": true}, {"formula": "MgTe", "space_group": "P6_3mc", "share_of_atoms": 0.25, "formation_energy_eV_per_atom": -1.029, "structure_is_from": "the Materials Project"}], "energy_above_that_mixture_meV_per_atom": 31}, "structure": {"cell": {"a": 7.689, "b": 4.51, "c": 8.531, "beta": 108.16}, "sites": [["K", "1a", 0, 0, 0], ["K", "1e", 0.5, 0.5, 0], ["Mg", "1f", 0, 0.5, 0.5], ["Th", "1g", 0.5, 0, 0.5], ["Te", "2m", 0.2261, 0, 0.7027], ["Te", "2n", 0.2565, 0.5, 0.2831]], "relaxed_in": "r²SCAN+rVV10", "before_relaxation": {"source": "a calculated one from the Alexandria database", "space_group": "P2/m", "cell": {"a": 7.754, "b": 4.545, "c": 8.673, "beta": 108.09}, "sites": [["K", "1a", 0, 0, 0], ["K", "1e", 0.5, 0.5, 0], ["Mg", "1f", 0, 0.5, 0.5], ["Th", "1g", 0.5, 0, 0.5], ["Te", "2m", 0.2252, 0, 0.6988], ["Te", "2n", 0.2599, 0.5, 0.2861]]}}, "notes_on_the_results": {"notes": ["Through its 6 Te, Mg shares edges with 2 Mg and 4 Th. Through its 6 Te, Th shares edges with 4 Mg and 2 Th. That count leaves out K.", "No moments survive from a start with parallel spins.", "The band gap is direct, at Γ."], "on_the_method": {"known_error": "On compounds with a large volume per atom in our tests, it missed measured formation enthalpies by 0.06 eV per atom and volumes by 1.7% on average. Its competing phases and elements may have used any of our builds. Put on one zero, their energies agreed within 0.13 meV per atom in nine of ten, but about one magnetic run in fifty ended in another state."}}, "run_times": {"relaxation_and_ground_state": ["The learned potential PET-MAD, first guess at the structure, which DFT may not use (8 atoms): 10 s on 4 vCPUs (Intel Xeon).", "Our DFT code, r²SCAN+rVV10 single point, 2 runs (8 atoms): 6 s (24 k-points) and 15 s (32 k-points, spin-polarised) on 4 vCPUs (Intel Xeon).", "Our DFT code, r²SCAN+rVV10 relaxation (8 atoms, 32 k-points, 6 steps): 19 s on 4 vCPUs (Intel Xeon).", "Our DFT code, r²SCAN+rVV10 relaxation (8 atoms, 140 k-points, 2 steps): 9 s on 16 vCPUs (Intel Xeon).", "Our DFT code, r²SCAN+rVV10 single point with band energies (8 atoms, 36 k-points, bands at 96 k-points): 21 s on 16 vCPUs (Intel Xeon).", "Our DFT code, r²SCAN+rVV10 single point with band energies, 2 runs (8 atoms, 36 k-points): 9 s (bands at 8 k-points) and 10 s (bands at 16 k-points) on 4 vCPUs (Intel Xeon).", "Our DFT code, r²SCAN+rVV10+SOC single point with band energies, 2 runs (8 atoms, 24 k-points): 8 s (with a search for the band edges over many further k-points) and 17 s (bands at 13 k-points) on 16 vCPUs (Intel Xeon).", "Together these used 19 vCPU-minutes."]}}